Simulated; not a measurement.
{"formula": "TiPdPb", "space_group": "F-43m", "property": "band gap", "method": {"name": "HSE06, without phonons or spin–orbit coupling, but for the values that name the coupling", "program": "dft", "known_error": "In our tests on nine compounds of Pd, Pt or Ir without moments, none an oxide, fluoride or chloride, HSE06 missed the measured gap by 0.3 eV on average, either way."}, "notes": ["HSE06's band edges were sought on its k-mesh, at points where the ground state's bands lie at or near their edges, and where its own levels pointed to a narrower gap. So a place that symmetry doesn't fix is usually taken from those bands, and is only rough.", "The change that spin–orbit coupling makes to the gap is from HSE06 made self-consistent with it.", "Coordinates of k are in the reciprocal axes of the conventional cell."], "structure": {"cell": {"a": 6.268}, "sites": [["Ti", "4a", 0, 0, 0], ["Pd", "4c", 0.25, 0.25, 0.25], ["Pb", "4b", 0.5, 0.5, 0.5]], "relaxed_in": "r²SCAN", "starting_structure": "a calculated one from the Alexandria database"}, "values": {"band_gap_eV": 0.59, "gap_type": "indirect", "valence_top_at": "Γ", "conduction_bottom_at": "X", "least_direct_gap_eV": 1.49, "least_direct_gap_at": "near k = (0.17, 0.17, 0)", "band_gap_with_spin_orbit_eV": 0.57, "least_direct_gap_with_spin_orbit_eV": 1.33}, "ground_state": {"method": "r²SCAN", "program": "dft", "energy_above_hull_meV_per_atom": 0, "band_gap_eV": 0.44, "band_gap_with_spin_orbit_eV": 0.42, "magnetic_order": "none"}, "run_times": {"this_property": ["HSE06 single point with band energies, 2 runs (3 atoms, bands at 1 k-point): 6 s (4×4×4 k-mesh) and 14 s (6×6×6 k-mesh) on 16 vCPUs (Intel Xeon).", "HSE06+SOC single point with band energies (3 atoms, 4×4×4 k-mesh, bands at 1 k-point): 11 s on 16 vCPUs (AMD EPYC).", "Together these used 8.3 vCPU-minutes."]}}